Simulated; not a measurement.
{"formula": "Rh2(SeO3)3", "space_group": "P6_3/m", "property": "large polarons", "method": {"name": "r²SCAN, by Fröhlich's model and Feynman's solution of it, from the band masses, the Born charges and the vibrations at Γ", "program": "dft", "known_error": "In our tests on six simple semiconductors and halides, the electrons' coupling lay within 20% of the value that follows from measurements in five (listed by Devreese, arXiv:cond-mat/0004497) and was half of it in CuCl (whose measured phonon we took from memory), and holes, edges of d or f bands and compounds of Pb, Bi or Po weren't tested."}, "notes": ["Spin–orbit coupling is left out. Where an edge is made of the levels of Se, other than s levels, it can change that carrier's mass severalfold, and the other values change with the mass.", "Masses are in electron masses, at the polar phonons' energy from each band edge, and α is the Fröhlich coupling. The model leaves out short-range forces, which can trap a carrier whatever its α.", "Here k is in the reciprocal vectors of the cell that is given.", "The remaining notes are on the crystal's structure and ground state.", "In our tests on compounds of Rh, Ir, Pd, Pt or Au with oxygen or a halogen, the gap in r²SCAN was typically 30 to 50% narrower than HSE06's, which may itself be too wide."], "structure": {"cell": {"a": 7.854, "c": 7.482}, "sites": [["Rh", "4f", "1/3", "2/3", 0.0632], ["Se", "6h", 0.3135, 0.0411, 0.25], ["O", "6h", 0.11, 0.5366, 0.25], ["O", "12i", 0.1823, 0.7701, 0.569]], "relaxed_in": "r²SCAN", "starting_structure": "a calculated one from the Open Quantum Materials Database"}, "values": {"electron_frohlich_coupling": 1.64, "electron_polaron_binding_meV": 115, "electron_polaron_mass_m_e": 5.3, "hole_frohlich_coupling": null, "hole_polaron_binding_meV": null, "hole_polaron_mass_m_e": null, "mean_longitudinal_polar_phonon_meV": 68}, "ground_state": {"method": "r²SCAN", "program": "dft", "energy_above_hull_meV_per_atom": 13, "magnetic_order": "none"}, "notes_on_the_results": {"notes": ["ε∞ is 5.39 and ε₀ is 8.32, and 1/ε∞ − 1/ε₀, as a mean over directions, is 0.0665. The longitudinal polar modes that screen most lie between 33 and 108 meV. One mean stands for them only roughly.", "Electrons, at K: the conductivity mass is 3.7, and α uses ⟨√m⟩² = 3.0. Summed over the polar modes, α is 1.64, and with a mean phonon of 68 meV the length √(ħ/2mω) is 4.3 Å. The polaron is bound by 115 meV, and its mass is 5.3. With the band's anisotropy, the coupling adds to the polaron's mass, to first order, as α = 1.83 would in a round band. So heavy a carrier, with so short a length, may really be a small polaron, which this model doesn't describe.", "Holes, at a point near k = (0.22, 0.22, 0): by our interpolation, one of their bands is flat, or curves the other way, in some direction, so no mass is given, and the model isn't applied.", "Each band within 0.12 eV of an edge is calculated out to 0.4 Å⁻¹ from it, and interpolated smoothly between the calculated directions. The conductivity mass is from the carriers' mean squared speed in those bands, by Boltzmann's weights. Their kT is set to two fifths of the phonons' energy, so that a parabolic band's current would be carried at that energy.", "For the coupling and the range of masses, a band is taken as a parabola in each direction, which understates α and the polaron's mass where it flattens further out. Where it doesn't reach the phonons' energy, the parabola is fitted where it comes nearest to that, and is rough. In the coupling, a split-off band counts by its Boltzmann factor at 300 K, or is left out if it's over 0.04 eV away and flat in some direction. A polaron's mass is the conductivity mass times the factor that Feynman's whole solution gives for the ellipsoid that best fits its band."]}, "run_times": {"this_property": ["r²SCAN DFPT Γ-point phonons, permittivity and Born charges with their ground state (28 atoms, 4×4×4 k-mesh, further k-points of its own for the field's response): 2.3 min on 16 vCPUs (Intel Xeon).", "r²SCAN single point with band energies, 2 runs (28 atoms, 3×3×3 k-mesh): 24 s (bands at 71 k-points) and 61 s (bands at 197 k-points) on 16 vCPUs (Intel Xeon).", "r²SCAN single point with band energies, 2 runs (28 atoms, 3×3×3 k-mesh, bands at 1 k-point): 12 to 13 s each on 4 vCPUs (Intel Xeon).", "Together these used 61 vCPU-minutes."]}}